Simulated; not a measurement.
{"formula": "EuNiIn2", "space_group": "Cmcm", "property": "magnetic moments under pressure", "method": {"name": "r²SCAN, from cells of slightly less and more volume with the shape and atoms relaxed, at 0 K", "program": "dft", "known_error": "In our tests of r²SCAN on three strongly magnetic metals, the net moment's fall with pressure was within 12% of the measured one in two of them, but three times too small in YFe₂, and in 29 crystals whose d ln m/d ln V was 1 or more, another meta-GGA found no magnetic order in half, and typically differed by a factor of two in the rest."}, "notes": ["The remaining notes are on the crystal's structure and ground state.", "r²SCAN puts Eu's filled 4f levels too high, which narrows the gap of a compound of divalent Eu or closes it, and its volume can be 5% too small.", "r²SCAN can choose the wrong magnetic order in a metal."], "caution": "The crystal's structure or ground state is in some doubt; see the notes after the results.", "values": {"log_moment_slope_with_log_volume": -0.03, "hydrostatic_bulk_modulus_GPa": 57.5}, "structure": {"cell": {"a": 4.37, "b": 10.64, "c": 7.615}, "sites": [["Eu", "4c", 0, 0.0573, 0.25], ["Ni", "4c", 0, 0.7808, 0.25], ["In", "8f", 0, 0.3457, 0.0529]], "relaxed_in": "r²SCAN", "starting_structure": "a measured one from the Crystallography Open Database"}, "ground_state": {"method": "r²SCAN", "program": "dft", "energy_above_hull_meV_per_atom": 30, "magnetic_order": "ferromagnetic"}, "notes_on_the_results": {"notes": ["With 2% less and more volume (steps of 0.02 in ln V), and the shape and atoms relaxed, in the same magnetic order, the pressure changes by +1.21 and −1.09 GPa, which is a bulk modulus of 57.5 GPa. Each 1% of volume changes a by 0.14%, b by 0.61% and c by 0.25%.", "The integral of the spin density's size, which is 1.86 μB per atom, changes by +0.05% when squeezed and by −0.06% when stretched, so d ln m/d ln V is −0.03. The net moment doesn't change.", "The remaining notes are on the crystal's structure and ground state.", "Learned potentials relaxed some other structures of this formula and put them higher, and DFT didn't calculate them, so one may still be lower."]}, "run_times": {"this_property": ["r²SCAN relaxation in a fixed cell, 6 runs (8 atoms, 540 k-points, spin-polarised): from 14 s (2 steps) to 77 s (3 steps) on 16 vCPUs, summing to 3.5 min."]}}